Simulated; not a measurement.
{"formula": "CoPd2Se4", "space_group": "C2/m", "property": "relaxed structure and formation energy", "method": {"name": "r²SCAN", "program": "dft", "known_error": "On magnetic metals in our tests, it missed measured formation enthalpies by 0.08 eV per atom and volumes by 2% on average. Its competing phases and elements may have used any of our builds. Put on one zero, their energies agreed within 0.13 meV per atom in nine of ten, but about one magnetic run in fifty ended in another state."}, "notes": ["A learned potential took the relaxation's first steps, and DFT finished it. No distortion of lower symmetry was looked for, except any that an order of spins or orbitals brings, so the crystal may be unstable against one.", "The hull is built from a list of measured and predicted phases of these elements, in the same method. Most of those were relaxed by a learned potential and then loosely by DFT, which in a few left the potential's cell as it was.", "In our tests the cohesive energies of 22 transition metals missed by 0.4 eV per atom on average, and a compound carries its elements' errors in proportion.", "The states at the Fermi level are averaged over about 0.1 eV.", "A label such as Se1 counts that element's sites, in the structure's order.", "Our list of phases has no other structure of this formula, so none was compared.", "Without a U, r²SCAN can turn an insulating sulfide or selenide with moments into a metal, as r²SCAN did GaV₄S₈ in our tests, though most such metals had no gap in HSE06 either.", "r²SCAN can give a metal moments that are too large, or that the real one lacks, and can choose the wrong order."], "caution": "Some of these results are doubtful; see the notes after them.", "structure": {"cell": {"a": 12.438, "b": 3.735, "c": 6.346, "beta": 119.51}, "sites": [["Co", "2a", 0, 0, 0], ["Pd", "4i", 0.2652, 0, 0.2904], ["Se", "4i", 0.107, 0, 0.4345], ["Se", "4i", 0.3738, 0, 0.0283]], "relaxed_in": "r²SCAN", "before_relaxation": {"source": "a calculated one from the Alexandria database", "space_group": "C2/m", "cell": {"a": 12.28, "b": 3.72, "c": 6.394, "beta": 118.79}, "sites": [["Co", "2a", 0, 0, 0], ["Pd", "4i", 0.2682, 0, 0.2978], ["Se", "4i", 0.0988, 0, 0.4304], ["Se", "4i", 0.3743, 0, 0.022]]}}, "values": {"formation_energy_eV_per_atom": -0.271, "energy_above_hull_meV_per_atom": 95, "cohesive_energy_eV_per_atom": 3.56, "band_gap_eV": 0.0, "states_at_fermi_level_per_eV_per_atom": 0.43, "unenhanced_sommerfeld_coefficient_mJ_per_K2_per_mol_of_atoms": 1.01, "density_g_per_cm3": 7.61, "volume_Å3_per_atom": 18.33, "magnetic_order": "ferromagnetic", "kind_of_order_is_decided_in_this_method": false, "net_moment_μB_per_formula_unit": 0.87, "dimensions_of_bonding": 3, "is_polar": false, "nearest_neighbours_Å": {"Co–Se": 2.4, "Pd–Se": 2.52}, "neighbours": {"Co": "6 Se (2 at 2.40 and 4 at 2.50 Å) and 2 Pd at 2.88 Å [CoSe₆ octahedron, angles 83 to 97°]", "Pd": "6 Se at 2.52 to 2.67 Å and 1 Co at 2.88 Å [PdSe₆ octahedron, angles 82 to 96°]", "Se1": "1 Co at 2.40 Å and 3 Pd (2 at 2.52 and 1 at 2.55 Å)", "Se2": "2 Co at 2.50 Å and 3 Pd (1 at 2.61 and 2 at 2.67 Å)"}, "shortest_distances_of_other_pairs_Å": {"Pd–Pd": 3.42, "Co–Co": 3.74}, "lowest_mixture_of_other_formulas": [{"formula": "PdSe", "space_group": "P4_2/m", "share_of_atoms": 0.571, "formation_energy_eV_per_atom": -0.389, "structure_is_from": "the Materials Project"}, {"formula": "CoSe2", "space_group": "Pnnm", "share_of_atoms": 0.429, "formation_energy_eV_per_atom": -0.335, "structure_is_from": "the Materials Project"}], "energy_above_that_mixture_meV_per_atom": 95}, "notes_on_the_results": {"notes": ["Through its 6 Se, Co shares faces with 2 Pd, edges with 2 Co, and corners with 12 Pd. Through its 6 Se, Pd shares a face with 1 Co, edges with 6 Pd, and corners with 6 Co.", "The formation energy is relative to ferromagnetic fcc Co (lower in r²SCAN than its usual form), fcc Pd (ferromagnetic in r²SCAN, unlike the real metal; the moments lower that metal by about 10 meV per Pd atom) and trigonal Se.", "The relaxed crystal is itself among the listed phases, one built by analogy.", "The magnetic order is undecided, since the lowest states are too close to rank with confidence."]}, "run_times": {"relaxation_and_ground_state": ["The learned potential PET-OMat, first guess at the structure, which DFT may not use (7 atoms): 10 s on 4 vCPUs (AMD EPYC).", "r²SCAN single point, 3 runs: from 19 s (7 atoms, 72 k-points, spin-polarised) to 33 s (14 atoms, 36 k-points, spin-polarised) on 4 vCPUs (Intel Xeon), summing to 74 s.", "r²SCAN single point, 22 runs (spin-polarised): from 10 s (7 atoms, 450 k-points, light settings) to 2.9 min (28 atoms, 144 k-points, light settings) on 16 vCPUs (Intel Xeon), summing to 16 min.", "r²SCAN relaxation, 6 runs: from 24 s (7 atoms, 288 k-points, 7 steps) to 88 s (14 atoms, 180 k-points, spin-polarised, 8 steps) on 16 vCPUs (Intel Xeon), summing to 4.8 min.", "r²SCAN single point with band energies (7 atoms, 768 k-points, bands at 464 k-points, spin-polarised): 74 s on 16 vCPUs (Intel Xeon).", "Together these used 6.0 vCPU-hours."]}}